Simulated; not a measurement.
{"formula": "Sc5IrAu4", "space_group": "P4/mmm", "property": "optical response and colour of a metal", "method": {"name": "r²SCAN", "program": "dft", "known_error": "In our tests on 21 metals, its reflectance near 633 nm missed the measured one by 4 percentage points in the median, but by 19 to 28 in copper, TiN and AuAl₂, and in an earlier test by 38 in VN."}, "notes": ["The spectrum is that of independent particles, without local fields or spin–orbit coupling. The free electrons' damping isn't calculated, but taken as 0.1 eV. The transitions between bands are smeared by 0.1 eV, and their lifetimes, which would smooth peaks and dips, are left out.", "A reflectance is a flat surface's at normal incidence, and the colour is that of its mirror reflection in daylight. They and ε are means over polarisations. The film is free-standing and has that mean ε, and the sunlight is AM1.5G. The sphere is far smaller than the wavelength, and a value for a range is a mean over photon energy. The dip is the lowest clear local minimum from 390 to 750 nm, and its place is only rough.", "r²SCAN puts the filled d bands of Au too high, so any transitions from them begin too low, in a true metal by some tenths of an eV.", "The lowest plasmon is taken as the first energy at which ε₁ rises through zero with an ε₂ under 2, or under 5 if that zero is sharp. The strongest peak of energy loss can lie far higher. Over 8 eV ε₁ often grazes zero, so the plasmon can be many eV wide, and another zero could have counted. Its energy hasn't been tested against measurement."], "structure": {"cell": {"a": 3.32, "c": 17.054}, "sites": [["Sc", "1a", 0, 0, 0], ["Sc", "2g", 0, 0, 0.2042], ["Sc", "2g", 0, 0, 0.4085], ["Ir", "1d", 0.5, 0.5, 0.5], ["Au", "2h", 0.5, 0.5, 0.1005], ["Au", "2h", 0.5, 0.5, 0.3056]], "relaxed_in": "r²SCAN", "starting_structure": "a calculated one from the Alexandria database"}, "values": {"unscreened_plasma_energy_of_free_electrons_eV": 5.42, "least_unscreened_plasma_energy_over_polarisations_eV": 4.67, "polarisation_of_plasmon_and_onset": "across c", "lowest_plasmon_eV": 12.13, "interband_onset_eV": null, "reflectance_percent": {"450 nm": 27, "550 nm": 32, "633 nm": 51, "650 nm": 54}, "permittivity_at_633_nm": {"ε1": -3.6, "ε2": 6.0}, "dip_in_reflectance": {"wavelength_nm": 480, "reflectance_percent": 25}, "interband_ε2": {"0.5 eV": 58, "0.75 eV": 20, "1 eV": 12, "1.25 eV": 8.8, "1.5 eV": 7.7, "2 eV": 5.5, "3 eV": 6.7, "5 eV": 9.1}, "plasmonic_quality_−ε1/ε2_at_633_nm": 0.6, "colour_CIELAB": {"L*": 66, "a*": 13, "b*": 12, "C*": 18}, "sunlight_absorbed_by_an_opaque_piece_percent": 40, "daylight_through_a_10_nm_film_percent": 58, "width_of_hyperbolic_range_eV": 0.0, "absorption_of_a_small_sphere_in_water_um2_per_um3": {"400 to 700 nm": 26, "700 to 1350 nm": 7.8}, "mean_interband_ε2_from_800_to_2500_nm": 17}, "ground_state": {"method": "r²SCAN", "program": "dft", "energy_above_hull_meV_per_atom": 15, "magnetic_order": "none"}, "notes_on_the_results": {"notes": ["The free electrons' plasma energy is 5.42 eV (5.8 across c and 4.7 along c). The plasmon is given for light polarised across c, where the crystal conducts best. That polarisation's ε₁ first rises through zero at 2.23 eV, but with an ε₂ of 5.1 that is too damped to count as a plasmon. The lowest zero that is sharp, or has little loss, is the plasmon at 12.13 eV.", "Up to 8 eV, the mean ε₂ of the transitions between bands has local peaks of 12 at 4.4 eV and 11 at 5.7 eV. For light polarised across c, the ε₂ of the transitions between bands is already over 1 at 0.3 eV, the lowest energy that is looked at, so no onset is given. A clear window, in which it stays under 1 just above the plasmon, is looked for only where the plasmon lies under 5 eV.", "At 633 nm, depending on the polarisation, it reflects 49% across c and 55% along c, a contrast of 7 points by the unrounded values.", "Between 0.5 and 5 eV, a small sphere of it in water absorbs with its most prominent peak at 2.06 eV, where its cross-section for each volume is 37 μm² per μm³ and ε is −2.8 + 5.7i for the polarisation that absorbs most. By 5 eV that cross-section has risen further, to 45. The sphere's plasmon needs ε₁ near −3.5 and a small ε₂.", "From 5.55 eV to 5.84 eV, ε₁ is negative for one polarisation and positive for another, and that is the widest of several such stretches. But to count as hyperbolic it has to be larger in size than ε₂ in both, and no such range is 0.05 eV wide. Within that stretch it comes nearest at 5.73 eV, where ε is −0.95 + 11i across c and 1.0 + 12i along c."]}, "run_times": {"this_property": ["r²SCAN single point with independent-particle optics (10 atoms, 324 k-points, 162-point k-mesh for the optics, 165 bands, k·p interpolation between the k-points): 86 s on 4 vCPUs (AMD EPYC)."]}}